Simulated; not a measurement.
{"reaction": "RuHBr2 → RuBr + HBr", "what": "Reductive elimination of H–Br from dibromohydridoruthenium, in the gas", "about": "Each species is calculated as one uncharged molecule in vacuum, in its lowest form found, whatever its form in a real solid, liquid or vapour. Molecules are chosen to fill series, and some have never been made.", "series": ["Reductive elimination of H–Br from MHBr2, in the gas", "Reductive elimination of H–X from RuHX2, in the gas"], "method": {"program": "The DFT code, in Gaussian basis sets, with all electrons and scalar relativity (X2C).", "structures": "Shapes, conformers and spins were searched with the learned potential OrbMol-v2. The lowest few of each spin were then relaxed in PBE0-D3(BJ), which also gave the harmonic vibrations. That used x2c-TZVPPall on C and H, and the energies' basis on other atoms.", "energies": "Single points on those structures, each with a search for lower electronic states, in x2c-TZVPPall (quadruple zeta from K on) with added diffuse functions, and with no counterpoise correction. Open shells are unrestricted, and so is a singlet where that lowers it. Each species has the spin that is lowest in ωB97M-V, which is the main method. ωB97M(2) is a double hybrid. Its second-order term can fail badly for a partly filled d shell, above all in the first row.", "CCSD(T)": "On restricted Hartree–Fock orbitals, in x2c-TZVPPall, plus MP2's change on going to x2c-QZVPPall with added diffuse functions. Hf to Hg instead have cc-pwCVTZ-PP and cc-pwCVQZ-PP, with core potentials. The valence is correlated, with any shells just under it, and the rest is frozen. It isn't extrapolated to a complete basis. Where CCSD(T)'s reference wasn't Hartree–Fock's lowest determinant, both runs of MP2 kept that reference, by maximum overlap. ", "thermal_terms": "An ideal gas at 1 bar, of rigid rotors with PBE0-D3(BJ)'s unscaled harmonic vibrations. The entropy of modes under about 100 cm⁻¹ is damped by Grimme's formula. Only one conformer counts, so entropies and free energies of floppy molecules are rough. All the methods share these terms, and the spin–orbit shift.", "charges_and_bond_orders": "Intrinsic charges and spin populations come from the DFT code's own form of intrinsic atomic orbitals, and bond orders are Wiberg–Mayer indices in similar orbitals.", "spin_orbit_coupling": "Its shift is that of self-consistent two-component PBE0, in a triple-zeta basis with spin–orbit core potentials on heavy atoms. A light degenerate radical has its first-order lowering instead, and a free F, Cl or Br atom has its hydride's shift plus that lowering (an atom's from the DFT code's built-in PBE atom)."}, "check_against_measurements": "This reaction counts as unchecked, as the check had too few cases like it. On 16 measured enthalpies of reductive elimination (of H2, CH4, SiH4 or a halogen, mostly from groups 13 and 14), ωB97M-V is off by a mean of 11 kJ/mol (3.7%), and passes the marks that were set beforehand.", "check_of_the_search": "Of 139 random reactions that were searched again, with 2.5 times the effort and other random starts, 0 of 263 species and 2 of 32 saddles came out over 4 kJ/mol lower. The largest fall in a barrier was 41 kJ/mol (13%). The reaction enthalpies moved by a mean of 0.1 kJ/mol (0.04%). That leaves out 1 whose repeat hadn't ended.", "doubts": ["RuBr has a degenerate ground state, whose spin–orbit lowering (about 18 kJ/mol to first order) is treated only roughly, and may be missed in part or wholly. Every method shares that error.", "Some of these results are doubtful; see the notes after them."], "products_less_reactants": {"enthalpy_at_298_K_kJ_per_mol": {"ωB97M-V": 185.5, "PBE0-D3(BJ)": 214.2, "r²SCAN-D4": 248.8, "ωB97M(2)": 210.6, "CCSD(T)": 217.0}, "agreement": "The 5 values agree on its sign. They span 63 kJ/mol, or 34% of ωB97M-V's.", "its_parts_kJ_per_mol": {"ωB97M-V electronic energy": 187.2, "spin–orbit shift": -0.5, "PBE0-D3(BJ) zero-point energy": -2.7, "heating to 298 K": 1.6}, "PBE0-D3(BJ)_entropy_at_298_K_J_per_mol_K": 122, "ωB97M-V_Gibbs_energy_at_1_bar_kJ_per_mol": {"298 K": 149, "500 K": 123, "700 K": 97}, "D3(BJ)_dispersion's_part_of_PBE0's_value_kJ_per_mol": 6.4}, "barrier": {"path": "One step, in the reactant's spin, in which a hydrogen moves from the centre to the ligand, which leaves. No other mechanism was searched, and one may be faster.", "search": "It's the lowest found in 16 tries with the learned potential OrbMol-v2, refined in PBE0-D3(BJ). It was followed downhill to both sides in PBE0-D3(BJ) too. ", "check_against_measurements": "This reaction counts as unchecked, as the check had too few cases like it. A check on 9 measured activation energies (of β-hydride elimination from alkyls of B, Al and Ga, and of the decay of SiH4, Si2H6 and GeH4) missed its marks, as only 5 gave a saddle in PBE0. With ωB97M-V added for such saddles, 9 of the same cases give one, and ωB97M-V is off by a mean of 10 kJ/mol (6.3%), and most on Si2H6, whose saddle lies under its products. Its changes between like molecules are 83% off, and too few are clear for a verdict.", "notes": ["In enthalpy the saddle lies below the separate products, so parting those takes more than this barrier."], "from_the_separate_reactants_to_the_saddle_without_tunnelling": {"enthalpy_at_298_K_kJ_per_mol": {"ωB97M-V": 115.0, "PBE0-D3(BJ)": 142.2, "r²SCAN-D4": 163.6, "ωB97M(2)": 130.9, "CCSD(T)": 138.2}, "agreement": "The 5 values agree on its sign. They span 49 kJ/mol, or 42% of ωB97M-V's.", "its_parts_kJ_per_mol": {"ωB97M-V electronic energy": 117.7, "spin–orbit shift": -0.1, "PBE0-D3(BJ) zero-point energy": -2.8, "heating to 298 K": 0.2}, "PBE0-D3(BJ)_entropy_at_298_K_J_per_mol_K": 9, "ωB97M-V_Gibbs_energy_at_1_bar_kJ_per_mol": {"298 K": 112, "500 K": 111, "700 K": 111}, "D3(BJ)_dispersion's_part_of_PBE0's_value_kJ_per_mol": 0.8}, "saddle_in_PBE0-D3(BJ)": {"imaginary_wavenumber_cm⁻¹": 618, "breaking": [{"bond": "Ru–H", "length_Å": 2.656, "order": 0.08}, {"bond": "Ru–Br", "length_Å": 2.552, "order": 0.34}], "forming": [{"bond": "Br–H", "length_Å": 1.446, "order": 0.89}], "moving_hydrogen's_intrinsic_charge_e": 0.18, "centre's_intrinsic_charge_e": 0.32, "atoms_Å": "Ru 0.000 0.000 0.000; H -1.661 -1.997 -0.555; Br 1.693 1.417 -0.833; Br -1.837 -1.573 0.817"}}, "rates": {"method": "Transition-state theory for this one path, with no tunnelling or recrossing. It's capped where the step or its reverse would outrun the collisions of hard spheres 5 Å across. It's the forward rate alone, in the high-pressure limit, so a small molecule at a reactor's pressure can be far slower, and a surface far faster. The rates aren't checked against measurements, and an error of 10 kJ/mol changes one 8-fold at 300 °C. The methods share their entropies, whose error can be tenfold too, and isn't in the spread.", "200 °C": {"log10_of_the_rate_per_s": {"ωB97M-V": -4.3, "PBE0-D3(BJ)": -7.4, "r²SCAN-D4": -11.2, "ωB97M(2)": -7.0, "CCSD(T)": -7.7}, "spread_across_methods_in_powers_of_ten": 7.0, "in_ωB97M-V": {"set_by": "the products' parting", "ΔH_kJ_per_mol": 185, "log10_of_the_prefactor_of_exp(−ΔH/RT)_per_s": 16.2}}, "300 °C": {"log10_of_the_rate_per_s": {"ωB97M-V": -0.7, "PBE0-D3(BJ)": -3.3, "r²SCAN-D4": -6.4, "ωB97M(2)": -2.9, "CCSD(T)": -3.5}, "spread_across_methods_in_powers_of_ten": 5.8, "in_ωB97M-V": {"set_by": "the products' parting", "ΔH_kJ_per_mol": 185, "log10_of_the_prefactor_of_exp(−ΔH/RT)_per_s": 16.2}}, "400 °C": {"log10_of_the_rate_per_s": {"ωB97M-V": 1.9, "PBE0-D3(BJ)": -0.4, "r²SCAN-D4": -3.0, "ωB97M(2)": -0.1, "CCSD(T)": -0.6}, "spread_across_methods_in_powers_of_ten": 4.9, "in_ωB97M-V": {"set_by": "the products' parting", "ΔH_kJ_per_mol": 185, "log10_of_the_prefactor_of_exp(−ΔH/RT)_per_s": 16.2}}}, "species": [{"species": "RuHBr2", "name": "dibromohydridoruthenium", "formula": "HBr2Ru", "spin": "quartet", "⟨S²⟩_in_ωB97M-V": 3.768, "spins_tried": ["doublet", "quartet", "sextet"], "electronic_energies_of_other_low_spins_over_this_one_kJ_per_mol": {"broken-symmetry doublet (a mixture of spins, with ⟨S²⟩ = 1.76 in ωB97M-V)": {"ωB97M-V": 57.5, "PBE0-D3(BJ)": 55.7, "r²SCAN-D4": 49.2, "ωB97M(2)": 58.1}}, "starts_relaxed": {"by the learned potential": 42, "by DFT, until clearly higher": 15}, "in_PBE0-D3(BJ)": {"bonds_to_the_centre": [{"ligand": "H", "count": 1, "distances_Å": {"Ru–H": 1.555}, "bond_order": 0.87, "relaxed_force_constant_N_per_m": 273, "ligand's_intrinsic_charge_e": -0.01}, {"ligand": "Br", "count": 2, "distances_Å": {"Ru–Br": 2.345}, "bond_order": 0.85, "relaxed_force_constant_N_per_m": 222, "ligand's_intrinsic_charge_e": -0.36}], "angles_degrees": {"Br–Ru–Br": [174], "Br–Ru–H": [93]}, "centre's_charge_e": {"intrinsic": 0.74, "Bader": 0.86}, "centre's_intrinsic_spin_population": 2.62, "dipole_moment_D": 0.44, "highest_filled_level_eV": -7.83, "orbital_gap_eV": 3.84, "zero_point_energy_kJ_per_mol": 20.1, "entropy_at_298_K_J_per_mol_K": 339, "strongest_harmonic_infrared_bands_[cm⁻¹,km/mol]": [[328, 105], [2161, 3]], "atoms_Å": "Ru 0.000 0.000 0.000; H -0.328 -0.095 -1.517; Br 1.674 1.609 -0.330; Br -1.618 -1.595 0.581"}}, {"species": "RuBr", "name": "ruthenium monobromide", "formula": "BrRu", "spin": "quartet", "⟨S²⟩_in_ωB97M-V": 3.76, "spins_tried": ["doublet", "quartet", "sextet"], "electronic_energies_of_other_low_spins_over_this_one_kJ_per_mol": {"broken-symmetry doublet (a mixture of spins, with ⟨S²⟩ = 1.74 in ωB97M-V)": {"ωB97M-V": 63.0, "PBE0-D3(BJ)": 65.2, "r²SCAN-D4": 60.4, "ωB97M(2)": 66.0}}, "starts_relaxed": {"by the learned potential": 30, "by DFT, until clearly higher": 3}, "in_PBE0-D3(BJ)": {"bonds_to_the_centre": [{"ligand": "Br", "count": 1, "distances_Å": {"Ru–Br": 2.391}, "bond_order": 0.88, "relaxed_force_constant_N_per_m": 175, "ligand's_intrinsic_charge_e": -0.48}], "centre's_charge_e": {"intrinsic": 0.48, "Bader": 0.51}, "centre's_intrinsic_spin_population": 2.95, "dipole_moment_D": 4.81, "highest_filled_level_eV": -6.01, "orbital_gap_eV": 3.14, "zero_point_energy_kJ_per_mol": 1.5, "entropy_at_298_K_J_per_mol_K": 262, "strongest_harmonic_infrared_bands_[cm⁻¹,km/mol]": [[258, 18]], "atoms_Å": "Ru 0.000 0.000 0.000; Br 0.252 1.064 2.126"}}, {"species": "HBr", "name": "hydrogen bromide", "formula": "HBr", "smiles": "Br", "spin": "singlet"}], "notes_on_the_results": {"doubts": ["ωB97M-V's reaction energy is 31 kJ/mol below CCSD(T)'s 219 (both electronic), so the main value is unsure.", "The DFT code warned of RuBr in CCSD(T) (reference not lowest), so that method's value is less sure.", "The DFT code warned of the saddle in CCSD(T) (reference not lowest), so that method's value is less sure."]}, "run_times": ["search over shapes, conformers and spins, with the learned potential OrbMol-v2, 3 runs (2 to 4 atoms): 10 to 25 s each on 4 vCPUs (AMD EPYC).", "PBE0-D3(BJ) relaxations and vibrations, in the DFT code, 3 runs (2 to 4 atoms): 6 to 3,475 s each on 4 vCPUs (AMD EPYC).", "single points in four functionals, with PBE0's charges and bond orders, in the DFT code, 6 runs (2 to 4 atoms): 10 to 286 s each on 4 vCPUs (AMD EPYC).", "PBE0 single points without and with spin–orbit coupling, in the DFT code, 4 runs (2 to 4 atoms): 3 to 78 s each on 4 vCPUs (AMD EPYC).", "CCSD(T) in a triple-zeta basis, and MP2 in a quadruple-zeta one, in the DFT code, 3 runs (4 atoms): 226 to 718 s each on 8 vCPUs (AMD EPYC).", "CCSD(T) in a triple-zeta basis, and MP2 in a quadruple-zeta one, in the DFT code, 3 runs (2 atoms): 3 to 146 s each on 4 vCPUs (AMD EPYC).", "search for the saddle point, with the learned potential OrbMol-v2 (4 atoms): 51 s on 4 vCPUs (AMD EPYC).", "PBE0-D3(BJ) saddle search and vibrations, in the DFT code (4 atoms): 1,038 s on 4 vCPUs (AMD EPYC)."]}